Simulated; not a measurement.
{"formula": "Sr2IrZn6", "space_group": "P-3m1", "property": "relaxed structure and formation energy", "method": {"name": "r²SCAN", "program": "dft", "known_error": "On alloys and other crystals with few anions or none in our tests, it missed measured formation enthalpies by 0.05 eV per atom and volumes by 1.5% on average. Its competing phases and elements may have used any of our builds. Put on one zero, their energies agreed within 0.13 meV per atom in nine of ten, but about one magnetic run in fifty ended in another state."}, "notes": ["A learned potential took the relaxation's first steps, and DFT finished it. No distortion of lower symmetry was looked for, except any that an order of spins or orbitals brings, so the crystal may be unstable against one.", "The values with spin–orbit coupling rest on a further run, with no atom moved. All the others leave it out.", "The hull is built from a list of measured and predicted phases of these elements, in the same method. Most of those were relaxed by a learned potential and then loosely by DFT, which in a few left the potential's cell as it was.", "In our tests the cohesive energies of 22 transition metals missed by 0.4 eV per atom on average, and a compound carries its elements' errors in proportion.", "The states at the Fermi level are averaged over about 0.1 eV.", "The formation energy is relative to fcc Sr (ferromagnetic in r²SCAN, unlike the real metal; the moments lower that metal by about 8 meV per Sr atom), fcc Ir and hcp Zn.", "Our list of phases has no other structure of this formula, so none was compared."], "values": {"formation_energy_eV_per_atom": -0.251, "energy_above_hull_meV_per_atom": 71, "cohesive_energy_eV_per_atom": 2.42, "band_gap_eV": 0.0, "states_at_fermi_level_per_eV_per_atom": 0.4, "unenhanced_sommerfeld_coefficient_mJ_per_K2_per_mol_of_atoms": 0.95, "density_g_per_cm3": 7.2, "volume_Å3_per_atom": 19.46, "magnetic_order": "none", "formation_energy_with_spin_orbit_eV_per_atom": -0.248, "band_gap_with_spin_orbit_eV": 0.0, "states_at_fermi_level_with_spin_orbit_per_eV_per_atom": 0.41, "dimensions_of_bonding": 3, "is_polar": false, "nearest_neighbours_Å": {"Ir–Zn": 2.61, "Sr–Zn": 3.12}, "neighbours": {"Sr": "12 Zn (6 at 3.12, 3 at 3.30 and 3 at 3.52 Å), 3 Ir at 3.48 Å and 3 Sr at 3.79 Å", "Ir": "6 Zn at 2.61 Å and 6 Sr at 3.48 Å [icosahedron]", "Zn": "1 Ir at 2.61 Å, 6 Zn (2 at 2.63, 2 at 2.88 and 2 at 2.95 Å) and 4 Sr (2 at 3.12, 1 at 3.30 and 1 at 3.52 Å)"}, "lowest_mixture_of_other_formulas": [{"formula": "SrIrZn3", "space_group": "P4/nmm", "share_of_atoms": 0.556, "formation_energy_eV_per_atom": -0.379, "structure_is_from": "OQMD"}, {"formula": "SrZn5", "space_group": "Pnma", "share_of_atoms": 0.222, "formation_energy_eV_per_atom": -0.26, "structure_is_from": "the Materials Project"}, {"formula": "SrZn2", "space_group": "Imma", "share_of_atoms": 0.222, "formation_energy_eV_per_atom": -0.246, "structure_is_from": "the Materials Project"}], "energy_above_that_mixture_meV_per_atom": 71}, "structure": {"cell": {"a": 5.83, "c": 5.952}, "sites": [["Sr", "2d", "1/3", "2/3", 0.1465], ["Ir", "1a", 0, 0, 0], ["Zn", "6i", 0.1687, 0.8313, 0.6679]], "relaxed_in": "r²SCAN", "before_relaxation": {"source": "a calculated one from the Alexandria database", "space_group": "P-3m1", "cell": {"a": 5.915, "c": 5.969}, "sites": [["Sr", "2d", "1/3", "2/3", 0.149], ["Ir", "1a", 0, 0, 0], ["Zn", "6i", 0.1704, 0.8296, 0.6695]]}}, "notes_on_the_results": {"notes": ["No lower state came from starting with parallel spins."]}, "run_times": {"relaxation_and_ground_state": ["The learned potential PET-MAD, first guess at the structure, which DFT may not use (9 atoms): 14 s on 4 vCPUs (AMD EPYC).", "r²SCAN single point, 5 runs (9 atoms): from 9 s (4×4×4 k-mesh, spin-polarised) to 21 s (180 k-points, spin-polarised, light settings) on 4 vCPUs, summing to 83 s.", "r²SCAN relaxation, 2 runs (9 atoms): 8 s (336 k-points, 6 steps) and 9 s (675 k-points, 5 steps) on 16 vCPUs (AMD EPYC).", "r²SCAN single point with band energies (9 atoms, 336 k-points, bands at 177 k-points): 9 s on 16 vCPUs (AMD EPYC).", "r²SCAN single point with density of states (9 atoms, 5×5×5 k-mesh, 10×10×10 k-mesh for the density of states): 17 s on 4 vCPUs (Intel Xeon).", "r²SCAN+SOC single point with density of states (9 atoms, 5×5×5 k-mesh, 10×10×10 k-mesh for the density of states): 11 s on 16 vCPUs (AMD EPYC).", "Together these used 17 vCPU-minutes."]}}